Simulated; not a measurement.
{"formula": "Mg2TeS", "space_group": "R3m", "property": "large polarons", "method": {"name": "r²SCAN+rVV10, by Fröhlich's model and Feynman's solution of it, from the band masses, the Born charges and the vibrations at Γ, with the response to a field in r²SCAN", "program": "dft", "known_error": "In our tests on six simple semiconductors and halides, the electrons' coupling lay within 20% of the value that follows from measurements in five (listed by Devreese, arXiv:cond-mat/0004497) and was half of it in CuCl (whose measured phonon we took from memory), and holes, edges of d or f bands and compounds of Pb, Bi or Po weren't tested."}, "notes": ["Spin–orbit coupling is left out. Where an edge is made of the levels of Te, other than s levels, it can change that carrier's mass severalfold, and the other values change with the mass.", "Masses are in electron masses, at the polar phonons' energy from each band edge, and α is the Fröhlich coupling. The model leaves out short-range forces, which can trap a carrier whatever its α.", "The remaining notes are on the crystal's structure and ground state.", "The gap in r²SCAN+rVV10 is typically 20 to 30% too narrow, by our tests.", "With spin–orbit coupling a gap in r²SCAN+rVV10 is usually too narrow, so it needn't be nearer the real one than the gap without."], "caution": "The crystal's structure or ground state is in some doubt; see the notes after the results.", "structure": {"cell": {"a": 4.26, "c": 21.056}, "sites": [["Mg", "3a", 0, 0, 0], ["Mg", "3a", 0, 0, 0.4805], ["Te", "3a", 0, 0, 0.6124], ["S", "3a", 0, 0, 0.1159]], "relaxed_in": "r²SCAN+rVV10", "starting_structure": "a calculated one from the Materials Project"}, "values": {"electron_frohlich_coupling": 0.748, "electron_polaron_binding_meV": 32, "electron_polaron_mass_m_e": 0.3, "hole_frohlich_coupling": 1.46, "hole_polaron_binding_meV": 64, "hole_polaron_mass_m_e": 1.4, "mean_longitudinal_polar_phonon_meV": 43}, "ground_state": {"method": "r²SCAN+rVV10", "program": "dft", "energy_above_hull_meV_per_atom": 97, "magnetic_order": "none"}, "notes_on_the_results": {"notes": ["ε∞ is 4.50 and ε₀ is 7.13, and 1/ε∞ − 1/ε₀, as a mean over directions, is 0.0819. The longitudinal polar modes that screen most lie between 39 and 48 meV.", "Electrons, at Γ: the conductivity mass is 0.26, and α uses ⟨√m⟩² = 0.26. Summed over the polar modes, α is 0.75, and with a mean phonon of 43 meV the length √(ħ/2mω) is 18.5 Å. The polaron is bound by 32.3 meV, and its mass is 0.30.", "Holes, at Γ: the conductivity mass is 1.0, and α uses ⟨√m⟩² = 0.99, over 2 bands. Summed over the polar modes, α is 1.46, and with a mean phonon of 43 meV the length √(ħ/2mω) is 9.5 Å. The polaron is bound by 63.9 meV, and its mass is 1.4. With the band's anisotropy, the coupling is taken to add to the polaron's mass as α = 1.87 would in a round band. By direction and band, the masses run from about 0.19 to 15 or more, so one mass stands for them only roughly.", "The remaining notes are on the crystal's structure and ground state.", "Another structure of this formula, one from Alexandria in space group I-42d, lies 42 meV per atom below the crystal."]}, "run_times": {"this_property": ["r²SCAN+rVV10 finite-difference Γ-point phonons with their ground state (4 atoms, 196 k-points): 13 s on 16 vCPUs (AMD EPYC).", "r²SCAN DFPT permittivity and Born charges with their ground state (4 atoms, 196 k-points, further k-points of its own for the field's response): 44 s on 4 vCPUs (AMD EPYC).", "r²SCAN+rVV10 single point with band energies (4 atoms, 108 k-points, bands at 56 k-points): 7 s on 4 vCPUs (AMD EPYC).", "Together these used 6.9 vCPU-minutes."]}}